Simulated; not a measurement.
{"formula": "Rb2Pu2Br7", "space_group": "Cmmm", "property": "electric field gradients and quadrupole couplings", "method": {"name": "r²SCAN+U (U = 1 eV on Pu)", "program": "dft", "known_error": "In our tests on 74 crystals, none a known magnet or with a U, 83 quadrupole couplings lay typically 10% from the measured ones, but small ones can be far off, and in four salts with nearly degenerate d orbitals Fe's Mössbauer splittings were mostly 1.6 to 3 times too large."}, "notes": ["The gradients are for atoms at rest. Vzz is the tensor's principal value of largest size. A coupling is the size of eQVzz/h, for the isotope's tabulated quadrupole moment Q (Stone, IAEA, INDC(NDS)-0833, 2021). A site's number counts its element's sites in the structure's order.", "Spin–orbit coupling is left out, which can move the gradients at and beside Pu. In our tests it moved some heavy elements' by next to nothing, and Bi's in Bi₂Se₃ by over half.", "The gradients are those of the magnetic state, whose order, uneven filling of the orbitals or slight distortion can give a site a gradient or an asymmetry that the structure's symmetry forbids. Where it makes a site's atoms differ, the largest is given. An NQR line leaves out the hyperfine field of that order, which would split it.", "The remaining notes are on the crystal's structure and ground state.", "In our tests, r²SCAN+U put plutonium's dihalides, Pu₂Cl₅ and Pu₂Br₅ 40 to 110 meV per atom below mixtures of the metal and the trihalide. That is doubtful, since a study of the phase diagram of Pu and PuCl₃ found no lower chloride (Los Alamos report LADC-5728).", "The ground state's moments on plutonium are the spins alone, without the orbital moments that spin–orbit coupling brings. The real moments on plutonium, and their order, may be quite different, and in many such metals they vanish.", "r²SCAN+U can choose the wrong magnetic order, or give one to a crystal that really has none."], "caution": "Some of these results are doubtful; see the notes after them.", "values": {"sites": {"Rb": {"Vzz_1e21_V_per_m2": 4.2, "asymmetry": 0.08, "isotope": "87Rb", "quadrupole_coupling_size_MHz": 13.6, "highest_NQR_line_MHz": 6.79}, "Pu": {"Vzz_1e21_V_per_m2": null}, "Br1": {"Vzz_1e21_V_per_m2": 13.0, "asymmetry": 0.69, "Vzz_axis": "along b (towards a neighbouring Pu)", "isotope": "79Br", "quadrupole_coupling_size_MHz": 96.9, "highest_NQR_line_MHz": 52.1}, "Br2": {"Vzz_1e21_V_per_m2": -8.41, "asymmetry": 0.74, "Vzz_axis": "along a", "isotope": "79Br", "quadrupole_coupling_size_MHz": 62.8, "highest_NQR_line_MHz": 34.1}, "Br3": {"Vzz_1e21_V_per_m2": -9.21, "asymmetry": 0.81, "Vzz_axis": "along b", "isotope": "79Br", "quadrupole_coupling_size_MHz": 68.7, "highest_NQR_line_MHz": 37.9}}}, "structure": {"cell": {"a": 9.524, "b": 11.162, "c": 7.837}, "sites": [["Rb", "4g", 0.2688, 0, 0], ["Pu", "4j", 0, 0.2201, 0.5], ["Br", "2c", 0.5, 0, 0.5], ["Br", "4k", 0, 0, 0.2744], ["Br", "8m", 0.25, 0.25, 0.2614]], "relaxed_in": "r²SCAN+U (U = 1 eV on Pu)", "starting_structure": "a calculated one from the Alexandria database"}, "ground_state": {"method": "r²SCAN+U", "program": "dft", "energy_above_hull_meV_per_atom": 20, "magnetic_order": "ferromagnetic", "kind_of_order_is_decided_in_this_method": false}, "notes_on_the_results": {"notes": ["In 10²¹ V/m², Vzz comes out as −2.83 (asymmetry 0.67) at Pu. That isn't given as a value, since the f shell may be partly filled, and this calculation can't be relied on for which of its orbitals are filled.", "By Löwdin's projections, Br1's p orbital along the axis of Vzz holds 1.74 electrons, and the two across it 1.88 each on average; Br2's p orbital along the axis of Vzz holds 1.88 electrons, and the two across it 1.80 each on average; Br3's p orbital along the axis of Vzz holds 1.88 electrons, and the two across it 1.80 each on average. These counts move charge from anions to cations, so they compare only between sites with like neighbours, and to about 0.03 electron. In our tests an imbalance of under 0.2 electron followed the gradient poorly.", "At Rb, a coarser mesh of k-points may change the gradient by up to a quarter, or by 0.04 × 10²¹ V/m² where it is small.", "Where the asymmetry is near 1, Vzz's sign and axis say little.", "The remaining notes are on the crystal's structure and ground state.", "The lowest calculated mixture of competing phases rests on the fitted energy of Pu, with which that metal's compounds can be off by 1 eV for each of its atoms. Alloys and other metal-rich compounds of Pu are left out in r²SCAN+U, and one of them might lower the mixture.", "The magnetic order is undecided, since the lowest states are too close to rank with confidence.", "The electrons with a U may settle in several states, and this is the lowest that a search found in this cell.", "The crystal comes out as a metal with its U, which suits insulators: a U favours moments, and an order of charges or orbitals that would open a gap can be missed."]}, "run_times": {"this_property": ["r²SCAN+U single point with electric field gradients, 2 runs (11 atoms, spin-polarised): 62 s (240 k-points) and 1.7 min (504 k-points) on 16 vCPUs (Intel Xeon).", "r²SCAN+U single point (11 atoms, 256 k-points, spin-polarised): 72 s on 16 vCPUs (Intel Xeon).", "Together these used 63 vCPU-minutes."]}}